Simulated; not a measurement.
{"step": "Zn(acac)* → Zn* + acac*", "abbreviations": {"acac": "acetylacetonate, C5H7O2"}, "face": "Ir(111)", "about": "Part of a network of reactions for the thermal atomic layer deposition of Ir on itself. The slab was cut from the crystal at rev-vdW-DF2's lattice (a = 3.859 Å), and is 11.1 Å thick, with its lowest 67% of atoms held. In rev-vdW-DF2's tests of this slab with Cl, CO and an adatom, a finer k-mesh than the energies' moved an energy of adsorption by up to 0.02 eV (1.0%), a wider cell (where the site was the same) by 0.05 eV (2.3%), and more held layers by 0.06 eV (2.9%), where the percentages are of those energies' mean size.", "method": "Plane-wave PAW DFT in our DFT code. rev-vdW-DF2 made the structures and vibrations, from starts that learned potentials proposed, and r²SCAN+rVV10, optB88-vdW and RPBE are single points on those structures. optB88-vdW is close kin to rev-vdW-DF2, so their agreement shows little, and RPBE has no dispersion, so it binds large fragments too weakly. A star marks what is adsorbed. Each fragment is alone in its cell on a clean face, where a film that grows is crowded and rough. Energies are electronic, with no zero-point energy unless they say so. The slab is Ir96, with its lowest 64 atoms held, in a cell of 1.03 nm² by 30 Å, with a dipole correction. Its k-mesh is 2×2 shifted for structures and 3×3 shifted for energies, which are extrapolated from a Gaussian smearing of 0.2 eV. Each energy had a search for lower electronic states. rev-vdW-DF2's also tested for a magnet, and the other methods have spin only where it found one. Wavenumbers are with the slab held still, so by the reduced mass the stretch of a bond to one of its atoms is too low, by up to about half where that atom is much the lighter. Reactants and products are each at their lowest found, and apart, from runs that aren't among those timed here. Atoms count as bonded within 1.22 times the sum of their covalent radii plus 0.1 Å, and hollows of different stacking aren't told apart.", "search": "The learned potential PET-MAD began 32 scans, and refined the lowest, which it also tried at 24 other places. Another learned potential climbed from 32 copies of the lowest tops. DFT tried 4 of the lowest paths, and a lower one may exist. Moves between sites and conformers are taken to be faster than the step. One calculator jumped between all these structures, which is the likely cause of any warning on its trajectory's energy.", "known_errors": ["Against 15 barriers of small molecules on Ru, Rh, Ir and NiAl, derived from measurements (three are those of functionals that match molecular beams, one of them RPBE), the mean absolute error was 0.41 eV (46% of the mean size) in rev-vdW-DF2, 0.50 (55%) in r²SCAN+rVV10, 0.35 (39%) in optB88-vdW and 0.16 (18%) in RPBE. On average rev-vdW-DF2 put the 7 from the gas 0.56 eV (77%) too low, the 5 splittings on the surface 0.29 eV (31%) too low and the 3 recombinations 0.28 eV (22%) too high. In rev-vdW-DF2, 29 differences between them of over 0.2 eV (0.87 on average) were 58% off, and 86% had the right sign. So rev-vdW-DF2 missed our pass mark (0.2 eV and 25%, with differences under 50% off and 85% right in sign). RPBE met it. Trends between faces are barely tested. No measured case had a halogen, a precursor or a large ligand, or was on Mo or a silicide.", "In all 26 whole reactions that were checked against tabulated enthalpies (of metal halides, carbonyls and RuO₄), all four methods put the way from the gaseous precursor to the film too far uphill, by a mean 1.6 to 1.9 eV a molecule (47% to 57% of the mean size). Their spread doesn't show this error, and how it's shared among the steps is unknown.", "A random 162 steps were searched again on PET-MAD alone, about three times as hard and from another seed. In rev-vdW-DF2 its top was over 0.1 eV lower (about 14% of a typical barrier) in 24, and that much higher in 11. Only 10 of the lower ones were converged saddles that lead to the products, and those were at most 0.5 eV lower.", "As a test of the program alone, VASP made r²SCAN+rVV10 single points on the same structures for 1099 steps of smaller fragments without spin. Its barriers differed from our DFT code's by a mean 0.004 eV (0.6% of their mean size), and by at most 0.03."], "outcome": "The top is a saddle that was converged on DFT's forces, with a negative curvature along its mode. DFT relaxations from its two sides gave the structures before and after it. Those could stop at 0.05 eV/Å, so either may be a shelf and no true minimum.", "top_above_the_reactants_eV": {"rev-vdW-DF2": 0.64, "r²SCAN+rVV10": 0.76, "optB88-vdW": 0.61, "RPBE": 0.65, "range": "0.15 eV, 23% of their mean size (0.15 eV without RPBE)"}, "reaction_energy_eV": {"rev-vdW-DF2": 0.21, "r²SCAN+rVV10": 0.34, "optB88-vdW": 0.25, "RPBE": 0.24, "range": "0.13 eV, 50% of their mean size (0.13 eV without RPBE)", "signs": "agree"}, "rates": {"about": "By transition-state theory, at kT/h over the highest in free energy of the top and the two sides, with no tunnelling, diffusion or count of equivalent paths. Where two fragments meet, a constant is per site, and is to be multiplied by both coverages. The adsorbate's atoms vibrate harmonically on a rigid slab, with imaginary modes and those under 50 cm⁻¹ raised to that, which understates the entropy of what is loosely bound.", "°C": [200, 300, 400], "forward": {"rev-vdW-DF2_zero_point_change_to_the_top_eV": -0.02, "rev-vdW-DF2_prefactor_over_the_top_at_300_°C_per_s": "3.1e+13", "log10_rate_constant_per_s": {"rev-vdW-DF2": [6.8, 8.0, 8.9], "r²SCAN+rVV10": [5.6, 7.1, 8.1], "optB88-vdW": [7.2, 8.3, 9.1], "RPBE": [6.8, 8.0, 8.9], "range": [1.6, 1.2, 1.0], "range_without_RPBE": [1.6, 1.2, 1.0]}}, "backward": {"rev-vdW-DF2_zero_point_change_to_the_top_eV": -0.02, "rev-vdW-DF2_prefactor_over_the_top_at_300_°C_per_s": "3.1e+13", "log10_rate_constant_per_s": {"rev-vdW-DF2": [9.0, 9.9, 10.4], "r²SCAN+rVV10": [9.3, 10.1, 10.6], "optB88-vdW": [9.8, 10.5, 11.0], "RPBE": [9.3, 10.1, 10.7], "range": [0.8, 0.6, 0.6], "range_without_RPBE": [0.8, 0.6, 0.6]}}}, "in_rev-vdW-DF2": {"apart": {"Zn(acac)*": "Zn to 3 Ir; C to 1 Ir (×2); O to 1 Ir", "Zn*": "Zn to 3 Ir", "acac*": "O to 1 Ir (×2); C to 1 Ir (×2)"}, "along_the_path": {"before": {"eV_against_the_top_on_the_structures_mesh": -0.23, "parting_Zn1–O7_Å": 2.03, "bonded": "Zn to 3 Ir; C to 1 Ir; O to 1 Ir"}, "top": {"eV_against_the_top_on_the_structures_mesh": 0.0, "parting_Zn1–O7_Å": 2.5, "bonded": "Zn to 2 Ir; O to 1 Ir (×2); C to 1 Ir"}, "after": {"eV_against_the_top_on_the_structures_mesh": -0.1, "parting_Zn1–O7_Å": 3.22, "bonded": "Zn to 3 Ir; O to 1 Ir (×2); C to 1 Ir"}}, "at_the_top": {"bonds_to_the_slab_Å": {"Zn1–Ir(s)": [2.5, 2.5], "O7–Ir(s)": [2.25], "C8–Ir(s)": [2.19], "O15–Ir(s)": [2.15]}, "own_bonds_Å": {"C2–C6": 1.5, "C6–O7": 1.28, "C6–C8": 1.47, "C8–C10": 1.47, "C10–C11": 1.5, "C10–O15": 1.26}, "bader_charge_e": 0.05, "bader_charges_e": {"Zn1": 0.46, "C2": 0.0, "C6": 0.77, "O7": -1.11, "C8": -0.11, "C10": 0.84, "C11": 0.0, "O15": -1.07}, "work_function_eV": {"clean": 5.75, "with_it": 4.06}, "d_band_centre_of_the_bonded_atoms_when_clean_eV": -2.13, "largest_move_of_a_slab_atom_Å": 0.1, "wavenumbers_cm-1": "48i 50 72 102 105 106 112 114 170 179 185 224 237 263 376 434 446 530 560 637 834 875 940 971 979 988 993 1150 1187 1303 1329 1331 1383 1399 1411 1418 1421 1512 2906 2931 2987 2989 3018 3041 3061", "structure_Å": "Zn1 0.00 0.00 2.07; C2 -3.51 -0.70 3.24; H3 -2.71 -1.39 2.94; H4 -3.38 -0.47 4.32; H5 -4.48 -1.18 3.11; C6 -3.40 0.60 2.50; O7 -2.24 1.09 2.27; C8 -4.63 1.37 2.27; H9 -5.50 0.88 2.73; C10 -4.57 2.80 2.65; C11 -5.53 3.29 3.69; H12 -6.55 3.16 3.30; H13 -5.45 2.69 4.61; H14 -5.35 4.35 3.90; O15 -3.73 3.61 2.18; Ir(s) -0.75 -1.21 0.01; Ir(s) 0.68 1.27 0.02; Ir(s) -2.07 1.22 0.03; Ir(s) -4.84 1.21 0.10; Ir(s) -3.44 3.60 0.05"}}, "run_times": ["a search for a fragment's poses with the learned potential PET-MAD (111 atoms): 2,304 s on 16 vCPUs (Intel Xeon).", "a search for a step's saddles with the learned potential PET-MAD (111 atoms): 2,228 s on 16 vCPUs (AMD EPYC).", "rev-vdW-DF2 search for a saddle and its ends in our DFT code, with the learned potential PET-MAD choosing the steps, 2 runs (111 atoms): 583 to 1,501 s each on 16 vCPUs (AMD EPYC).", "rev-vdW-DF2 relaxation of a slab in our DFT code (96 atoms): 58 s on 16 vCPUs (AMD EPYC).", "rev-vdW-DF2 single point on a slab in our DFT code, with a search for lower electronic states, 3 runs (96 to 111 atoms): 37 to 567 s each on 16 vCPUs (AMD EPYC).", "r²SCAN+rVV10 single point on a slab in our DFT code, with a search for lower electronic states, 2 runs (96 to 111 atoms): 276 to 572 s each on 16 vCPUs (AMD EPYC, Intel Xeon).", "optB88-vdW single point on a slab in our DFT code, with a search for lower electronic states, 2 runs (96 to 111 atoms): 70 to 200 s each on 16 vCPUs (AMD EPYC, Intel Xeon).", "RPBE single point on a slab in our DFT code, with a search for lower electronic states, 2 runs (96 to 111 atoms): 52 to 62 s each on 16 vCPUs (AMD EPYC).", "searches for saddles and their ends with a learned potential, and not DFT (111 atoms): 19 s on one shared H100.", "rev-vdW-DF2 force constants of an adsorbate by finite differences in our DFT code, 3 runs (111 atoms): 927 to 1,036 s each on 16 vCPUs (AMD EPYC, Intel Xeon)."]}